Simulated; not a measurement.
{"formula": "LiScP2O7", "space_group": "P2_1", "property": "Raman spectrum", "method": {"name": "harmonic modes at Γ, from force constants, Born charges and Raman tensors by perturbation theory in r²SCAN, with Placzek's formula for a powder's areas at 532 nm and 300 K, off resonance", "program": "The DFT code, with our own scripts for the modes, their symmetries and their areas", "known_error": "In our tests on 40 insulators, half of 110 measured Raman lines were met within 1.4%, and nine in ten within 7%; the line of largest area was the one that is measured strongest in 8 of 10 crystals (whose spectra we took from memory), and no efficiency was set against a measured one."}, "notes": ["Strongest means of largest area. Widths aren't calculated, and a narrow line may stand taller.", "Only a few kinds of bond are examined in naming a mode's motion, so it may also stretch others.", "Stability away from Γ wasn't calculated.", "The remaining notes are on the crystal's structure and ground state.", "The gap in r²SCAN is typically 20 to 30% too narrow, by our tests."], "caution": "Some of these results are doubtful; see the notes after them.", "values": {"lines_allowed_by_symmetry": 63, "strongest_line_cm-1": 1082, "strongest_line_percent_of_area": 8, "strongest_line_efficiency_1e-9_per_cm_per_sr": 16, "total_efficiency_1e-9_per_cm_per_sr": 190, "lines": [{"frequency_cm-1": 90, "symmetry": "A", "area_percent_of_strongest": 18, "kinetic_energy_and_motion": "O 62%, P 31%"}, {"frequency_cm-1": 107, "symmetry": "B", "area_percent_of_strongest": "<1", "kinetic_energy_and_motion": "O 87%; bends P₂O₇ groups"}, {"frequency_cm-1": 125, "symmetry": "A", "area_percent_of_strongest": 28, "kinetic_energy_and_motion": "O 71%, P 20%"}, {"frequency_cm-1": 148, "symmetry": "B", "area_percent_of_strongest": 16, "kinetic_energy_and_motion": "O 78%, P 15%; bends P₂O₇ groups"}, {"frequency_cm-1": 156, "symmetry": "A", "area_percent_of_strongest": 27, "kinetic_energy_and_motion": "O 80%"}, {"frequency_cm-1": 157, "symmetry": "B", "area_percent_of_strongest": 22, "kinetic_energy_and_motion": "O 80%, P 15%"}, {"frequency_cm-1": 162, "symmetry": "A", "area_percent_of_strongest": 6, "kinetic_energy_and_motion": "O 79%"}, {"frequency_cm-1": 181, "symmetry": "A", "area_percent_of_strongest": 14, "kinetic_energy_and_motion": "O 70%, P 22%"}, {"frequency_cm-1": 185, "symmetry": "B", "area_percent_of_strongest": 9, "kinetic_energy_and_motion": "O 74%, P 17%; turns P₂O₇ groups"}, {"frequency_cm-1": 190, "symmetry": "B", "area_percent_of_strongest": 1, "kinetic_energy_and_motion": "O 50%, Sc 25%"}, {"frequency_cm-1": 198, "symmetry": "A", "area_percent_of_strongest": 10, "kinetic_energy_and_motion": "O 60%, Sc 27%"}, {"frequency_cm-1": 210, "symmetry": "B", "area_percent_of_strongest": 20, "kinetic_energy_and_motion": "O 68%, Li 17%"}, {"frequency_cm-1": 217, "symmetry": "A", "area_percent_of_strongest": 44, "kinetic_energy_and_motion": "Sc 43%, O 29%, Li 21%"}, {"frequency_cm-1": 235, "symmetry": "A", "area_percent_of_strongest": 7, "kinetic_energy_and_motion": "O 76%, Sc 20%"}, {"frequency_cm-1": 251, "symmetry": "B", "area_percent_of_strongest": 5, "kinetic_energy_and_motion": "Sc 34%, Li 33%, O 31%"}, {"frequency_cm-1": 258, "symmetry": "A", "area_percent_of_strongest": 28, "kinetic_energy_and_motion": "O 51%, Li 31%, P 15%"}, {"frequency_cm-1": 267, "symmetry": "A", "area_percent_of_strongest": 26, "kinetic_energy_and_motion": "O 55%, Sc 38%"}, {"frequency_cm-1": 278, "symmetry": "B", "area_percent_of_strongest": 7, "kinetic_energy_and_motion": "O 35%, Li 34%, Sc 25%"}, {"frequency_cm-1": 306, "symmetry": "B", "area_percent_of_strongest": 13, "kinetic_energy_and_motion": "O 75%; bends P₂O₇ groups"}, {"frequency_cm-1": 308, "symmetry": "A", "area_percent_of_strongest": 14, "kinetic_energy_and_motion": "O 44%, Li 35%"}, {"frequency_cm-1": 322, "symmetry": "A", "area_percent_of_strongest": 10, "kinetic_energy_and_motion": "Li 75%, O 22%"}, {"frequency_cm-1": 327, "symmetry": "B", "area_percent_of_strongest": 8, "kinetic_energy_and_motion": "Sc 37%, O 35%, Li 23%"}, {"frequency_cm-1": 328, "symmetry": "A", "area_percent_of_strongest": 6, "kinetic_energy_and_motion": "O 60%, Sc 28%; bends P₂O₇ groups"}, {"frequency_cm-1": 332, "symmetry": "B", "area_percent_of_strongest": 4, "kinetic_energy_and_motion": "O 68%, Sc 16%"}, {"frequency_cm-1": 349, "symmetry": "B", "area_percent_of_strongest": 4, "kinetic_energy_and_motion": "Li 60%, O 27%"}, {"frequency_cm-1": 367, "symmetry": "A", "area_percent_of_strongest": 40, "kinetic_energy_and_motion": "O 85%; bends P₂O₇ groups"}, {"frequency_cm-1": 367, "symmetry": "B", "area_percent_of_strongest": 8, "kinetic_energy_and_motion": "O 80%; bends P₂O₇ groups"}, {"frequency_cm-1": 379, "symmetry": "A", "area_percent_of_strongest": 24, "kinetic_energy_and_motion": "O 61%, Sc 32%; stretches Sc–O"}, {"frequency_cm-1": 380, "symmetry": "B", "area_percent_of_strongest": 19, "kinetic_energy_and_motion": "O 73%; bends P₂O₇ groups"}, {"frequency_cm-1": 406, "symmetry": "B", "area_percent_of_strongest": 26, "kinetic_energy_and_motion": "O 74%, Sc 16%; bends P₂O₇ groups"}, {"frequency_cm-1": 422, "symmetry": "B", "area_percent_of_strongest": 11, "kinetic_energy_and_motion": "O 76%, Li 19%; bends P₂O₇ groups"}, {"frequency_cm-1": 423, "symmetry": "A", "area_percent_of_strongest": 8, "kinetic_energy_and_motion": "O 85%; bends P₂O₇ groups"}, {"frequency_cm-1": 435, "symmetry": "A", "area_percent_of_strongest": 9, "kinetic_energy_and_motion": "O 89%; bends P₂O₇ groups"}, {"frequency_cm-1": 455, "symmetry": "A", "area_percent_of_strongest": 4, "kinetic_energy_and_motion": "Li 69%, O 25%"}, {"frequency_cm-1": 478, "symmetry": "B", "area_percent_of_strongest": 3, "kinetic_energy_and_motion": "Li 45%, O 33%"}, {"frequency_cm-1": 504, "symmetry": "B", "area_percent_of_strongest": 25, "kinetic_energy_and_motion": "O 82%, P 16%; bends P₂O₇ groups"}, {"frequency_cm-1": 504, "symmetry": "A", "area_percent_of_strongest": 74, "kinetic_energy_and_motion": "O 79%; bends P₂O₇ groups"}, {"frequency_cm-1": 529, "symmetry": "B", "area_percent_of_strongest": 5, "kinetic_energy_and_motion": "O 69%, P 27%; bends P₂O₇ groups"}, {"frequency_cm-1": 535, "symmetry": "A", "area_percent_of_strongest": 9, "kinetic_energy_and_motion": "O 69%, P 24%; bends P₂O₇ groups"}, {"frequency_cm-1": 540, "symmetry": "B", "area_percent_of_strongest": 3, "kinetic_energy_and_motion": "O 65%, P 26%; bends P₂O₇ groups"}, {"frequency_cm-1": 547, "symmetry": "A", "area_percent_of_strongest": 11, "kinetic_energy_and_motion": "O 61%, P 26%; bends P₂O₇ groups"}, {"frequency_cm-1": 556, "symmetry": "A", "area_percent_of_strongest": 6, "kinetic_energy_and_motion": "O 65%, P 29%; bends P₂O₇ groups"}, {"frequency_cm-1": 569, "symmetry": "B", "area_percent_of_strongest": 5, "kinetic_energy_and_motion": "O 64%, P 28%; bends P₂O₇ groups"}, {"frequency_cm-1": 583, "symmetry": "A", "area_percent_of_strongest": 3, "kinetic_energy_and_motion": "O 64%, P 28%; bends P₂O₇ groups"}, {"frequency_cm-1": 600, "symmetry": "B", "area_percent_of_strongest": 4, "kinetic_energy_and_motion": "O 67%, P 25%; bends P₂O₇ groups"}, {"frequency_cm-1": 613, "symmetry": "A", "area_percent_of_strongest": 21, "kinetic_energy_and_motion": "O 69%, P 25%; bends P₂O₇ groups"}, {"frequency_cm-1": 626, "symmetry": "B", "area_percent_of_strongest": 6, "kinetic_energy_and_motion": "O 72%, P 19%; bends P₂O₇ groups"}, {"frequency_cm-1": 749, "symmetry": "A", "area_percent_of_strongest": 62, "kinetic_energy_and_motion": "P 53%, O 47%; stretches P–O symmetrically"}, {"frequency_cm-1": 773, "symmetry": "B", "area_percent_of_strongest": 2, "kinetic_energy_and_motion": "O 49%, P 48%; stretches P–O symmetrically"}, {"frequency_cm-1": 926, "symmetry": "B", "area_percent_of_strongest": 33, "kinetic_energy_and_motion": "O 79%, P 21%; stretches P–O antisymmetrically"}, {"frequency_cm-1": 931, "symmetry": "A", "area_percent_of_strongest": 12, "kinetic_energy_and_motion": "O 79%, P 21%; stretches P–O"}, {"frequency_cm-1": 1023, "symmetry": "B", "area_percent_of_strongest": 4, "kinetic_energy_and_motion": "O 97%; stretches P–O"}, {"frequency_cm-1": 1027, "symmetry": "A", "area_percent_of_strongest": 16, "kinetic_energy_and_motion": "O 96%; stretches P–O"}, {"frequency_cm-1": 1066, "symmetry": "A", "area_percent_of_strongest": 14, "kinetic_energy_and_motion": "O 59%, P 41%; stretches P–O antisymmetrically"}, {"frequency_cm-1": 1072, "symmetry": "B", "area_percent_of_strongest": 12, "kinetic_energy_and_motion": "O 77%, P 22%; stretches P–O"}, {"frequency_cm-1": 1082, "symmetry": "A", "area_percent_of_strongest": 100, "kinetic_energy_and_motion": "O 76%, P 24%; stretches P–O"}, {"frequency_cm-1": 1086, "symmetry": "A", "area_percent_of_strongest": 31, "kinetic_energy_and_motion": "O 59%, P 41%; stretches P–O antisymmetrically"}, {"frequency_cm-1": 1089, "symmetry": "B", "area_percent_of_strongest": 22, "kinetic_energy_and_motion": "O 62%, P 37%; stretches P–O antisymmetrically"}, {"frequency_cm-1": 1100, "symmetry": "A", "area_percent_of_strongest": 86, "kinetic_energy_and_motion": "O 64%, P 36%; stretches P–O antisymmetrically"}, {"frequency_cm-1": 1113, "symmetry": "B", "area_percent_of_strongest": 27, "kinetic_energy_and_motion": "O 58%, P 42%; stretches P–O antisymmetrically"}, {"frequency_cm-1": 1122, "symmetry": "B", "area_percent_of_strongest": 76, "kinetic_energy_and_motion": "O 58%, P 42%; stretches P–O antisymmetrically"}, {"frequency_cm-1": 1130, "symmetry": "A", "area_percent_of_strongest": 53, "kinetic_energy_and_motion": "O 60%, P 39%; stretches P–O antisymmetrically"}, {"frequency_cm-1": 1215, "symmetry": "B", "area_percent_of_strongest": 8, "kinetic_energy_and_motion": "O 59%, P 40%; stretches P–O antisymmetrically"}], "optical_modes_by_where_symmetry_allows_them": {"Raman and infrared": "32A + 31B"}, "mean_electronic_permittivity": 2.67}, "structure": {"cell": {"a": 4.942, "b": 8.392, "c": 7.066, "beta": 109.56}, "sites": [["Li", "2a", 0.1831, 0, 0.1604], ["Sc", "2a", 0.2142, 0.3543, 0.2321], ["P", "2a", 0.2086, 0.0684, 0.5782], ["P", "2a", 0.4044, 0.676, 0.0325], ["O", "2a", 0.0523, 0.5301, 0.3657], ["O", "2a", 0.1377, 0.1522, 0.3765], ["O", "2a", 0.2025, 0.8185, 0.992], ["O", "2a", 0.2419, 0.5192, 0.0145], ["O", "2a", 0.3988, 0.1974, 0.7364], ["O", "2a", 0.3914, 0.9221, 0.5838], ["O", "2a", 0.3966, 0.1762, 0.0912]], "relaxed_in": "r²SCAN", "starting_structure": "a measured one from the Crystallography Open Database"}, "ground_state": {"method": "r²SCAN", "program": "dft", "energy_above_hull_meV_per_atom": 0, "magnetic_order": "none"}, "notes_on_the_results": {"notes": ["The line at 1100 cm⁻¹ is 86% as strong as the strongest, so a small error could make them change places.", "In the vibration at 1082 cm⁻¹, with the largest move of an atom taken as 0.1 Å, the first-order changes of length include −0.05 to +0.15 Å for P–O (1.50 to 1.61 Å long, and changing most at 1.52), −0.06 to 0.00 Å for Li–O (1.95 to 2.06 Å long, and changing most at 1.95) and −0.07 to 0.00 Å for Sc–O (2.03 to 2.16 Å long, and changing most at 2.03).", "For the three strongest lines, the sites with at least 15% of the kinetic energy are: O3 (26%), O6 (21%), O2 (20%) and P2 (16%) in the A line at 1082 cm⁻¹; O7 (38%), P2 (29%) and O2 (15%) in the A line at 1100 cm⁻¹; P2 (26%), O3 (23%), O1 (22%) and P1 (16%) in the B line at 1122 cm⁻¹. An element's sites are numbered in the structure's order.", "Polar modes are given at their transverse frequencies, with only the Raman area that is scattered within about 15 cm⁻¹ of those. Their longitudinal and oblique waves scatter at other frequencies, up to 1258 cm⁻¹, and are left out of the lines, the total and the shares."]}, "run_times": {"this_property": ["r²SCAN DFPT Γ-point phonons, permittivity and Born charges with their ground state (22 atoms, 40 k-points, further k-points of its own for the field's response): 60 s on 16 vCPUs (AMD EPYC).", "r²SCAN DFPT Raman tensors and χ⁽²⁾ with their ground state (22 atoms, 24 k-points, further k-points of its own for the field's response): 42 s on 16 vCPUs (AMD EPYC).", "Together these used 27 vCPU-minutes."]}}